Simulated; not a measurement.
{"formula": "BaGaAl", "space_group": "C2", "property": "plasma frequency and Fermi velocity", "method": {"name": "r²SCAN", "program": "The DFT code and BoltzTraP2 26.3.1", "known_error": "In our tests on 28 metals, its plasma frequencies missed the measured ones by 13% in the median and were mostly too high, most of all in the magnets Fe and FeSn, at 1.7 and 2.6 times the measured."}, "notes": ["BoltzTraP2 interpolated the bands from 340 irreducible k-points. The sums over the Fermi surface are at 300 K, without spin–orbit coupling. The plasma frequency is Drude's, unscreened. All electrons are taken to have one mean free path λ, which isn't calculated. Correlations that make electrons heavier are left out."], "caution": "The crystal's structure or ground state is in some doubt; see the notes after the results.", "structure": {"cell": {"a": 8.238, "b": 10.431, "c": 4.492, "beta": 113.86}, "sites": [["Ba", "2a", 0, 0, 0], ["Ba", "2b", 0, 0.3812, 0.5], ["Ga", "4c", 0.1622, 0.6277, 0.2279], ["Al", "4c", 0.1605, 0.7435, 0.7285]], "relaxed_in": "r²SCAN", "starting_structure": "a calculated one from the Alexandria database"}, "values": {"plasma_frequency_eV": 3.11, "rms_fermi_velocity_1e5_m_per_s": 6.35, "resistivity_times_mean_free_path_1e-16_ohm_m2": 33.0, "lowest_plasma_frequency_eV": 2.62, "highest_plasma_frequency_eV": 3.63, "resistivity_times_mean_free_path_along_best_axis_1e-16_ohm_m2": 23.7, "resistivity_times_mean_free_path_along_worst_axis_1e-16_ohm_m2": 46.9}, "ground_state": {"method": "r²SCAN", "program": "dft", "energy_above_hull_meV_per_atom": 55, "magnetic_order": "none"}, "notes_on_the_results": {"notes": ["The plasma frequency is 3.63 eV at 14° from c, 2.98 along b and 2.62 at 14° from the normal to the bc plane, with a root mean square of 3.11. On their own k-mesh, these sums have 0.27 states per eV and atom at the Fermi level.", "The resistivity times λ is 23.7 × 10⁻¹⁶ Ω m² at 11° from c, 36.3 along b and 46.9 at 11° from the normal to the bc plane, with a harmonic mean of 33.0.", "The remaining notes are on the crystal's structure and ground state.", "The crystal lies 55 meV per atom above another structure of this formula, one from Alexandria in space group P4/nmm."]}, "run_times": {"this_property": ["r²SCAN single point with band energies, 3 runs (6 atoms, 288 k-points): from 7 s (bands at 320 k-points) to 16 s (bands at 340 k-points) on 16 vCPUs, summing to 36 s.", "BoltzTraP2, band interpolation and Boltzmann transport, 2 runs (6 atoms, 3 bands): 4 s (140 irreducible k-points) and 4 s (340 irreducible k-points) on 4 vCPUs (AMD EPYC).", "Together these used 10 vCPU-minutes."]}}